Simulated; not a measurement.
{"formula": "Cs2ZnSn3Se8", "space_group": "P2_12_12_1", "property": "relaxed structure and ground state", "method": {"name": "BEEF-vdW", "program": "VASP 6.6.1", "in_general": "The crystal is relaxed with density functional theory in VASP, a plane-wave PAW code, using BEEF-vdW, a nonlocal van der Waals functional that was trained on molecules, solids and surfaces, with spin. DFT starts from a learned potential's guess (PET-MAD or PET-OMat) where that lies near the starting structure, and from the starting structure too where the guess goes far. A few collinear magnetic orders are tried wherever a moment survives, and the relaxation keeps the starting symmetry unless such an order lowers it. All this is at 0 K, for perfectly ordered crystals, without zero-point energy, spin–orbit coupling or a Hubbard U. VASP gives the energies, forces and stresses, and our own optimiser moves the atoms and the cell, with the stress corrected for the finite cutoff."}, "values": {"volume_Å3_per_atom": 37.04, "density_g_per_cm3": 4.22, "formation_energy_eV_per_atom": -0.709, "band_gap_eV": 1.28, "least_direct_gap_eV": 1.28, "magnetic_order": "none"}, "structure": {"cell": {"a": 8.034, "b": 13.6, "c": 18.983}, "sites": [["Cs", "4a", 0.2101, 0.1942, 0.1589], ["Cs", "4a", 0.2569, 0.1298, 0.5531], ["Zn", "4a", 0.0141, 1.0059, 0.3463], ["Sn", "4a", 0.0071, 0.4833, 0.6478], ["Sn", "4a", 0.2167, 0.4396, 0.9844], ["Sn", "4a", 0.2455, 0.4517, 0.3185], ["Se", "4a", 0.0035, 0.1044, 0.9612], ["Se", "4a", 0.0045, 0.1121, 0.7486], ["Se", "4a", 0.0337, 0.9075, 0.233], ["Se", "4a", 0.0379, 0.8871, 0.4481], ["Se", "4a", 0.2304, 0.621, 0.1533], ["Se", "4a", 0.2176, 0.3651, 0.8573], ["Se", "4a", 0.2282, 0.6244, 0.9456], ["Se", "4a", 0.2519, 0.1277, 0.3522]], "relaxed_in": "BEEF-vdW", "starting_structure": "a measured one from the Crystallography Open Database", "before_relaxation": {"space_group": "P2_12_12_1", "cell": {"a": 7.815, "b": 12.653, "c": 18.375}, "sites": [["Cs", "4a", 0.2308, 0.1818, 0.1561], ["Cs", "4a", 0.2489, 0.1285, 0.5534], ["Zn", "4a", 0.015, 0.9987, 0.3469], ["Sn", "4a", 0.0018, 0.4866, 0.6508], ["Sn", "4a", 0.2285, 0.4298, 0.9851], ["Sn", "4a", 0.2385, 0.4483, 0.3186], ["Se", "4a", 0.0099, 0.1189, 0.9552], ["Se", "4a", 0.0125, 0.1146, 0.7405], ["Se", "4a", 0.0327, 0.8893, 0.2356], ["Se", "4a", 0.0377, 0.8777, 0.4527], ["Se", "4a", 0.2321, 0.62, 0.1561], ["Se", "4a", 0.2399, 0.357, 0.8555], ["Se", "4a", 0.2422, 0.6245, 0.9492], ["Se", "4a", 0.2482, 0.1313, 0.3517]]}}, "measured": ["Measured at an unlisted temperature: a = 7.815 Å, b = 12.653 Å and c = 18.375 Å (Morris et al., Chemistry of Materials, 2013; COD 4001812). The relaxed volume is 14.2% larger. In the measured cell, the relaxed fractional coordinates put every atom within 0.24 Å of its measured place. One Cs atom's nearest Cs in the measured crystal lies at 4.36 Å, and in the relaxed one those two lie 4.85 Å apart. Either the calculation or the measurement may be at fault, since published coordinates are often much less sure than the cell."], "notes_on_the_results": {"notes": ["Relaxed Cs₂ZnSn₃Se₈: space group P2_12_12_1, 56 atoms in the primitive cell, 37.04 Å³ per atom, 4.22 g/cm³", "Neighbours: Cs1 has 9 Se at 3.79 to 4.38 Å [1 more Se at 4.62 Å]. Cs2 has 9 Se at 3.81 to 4.24 Å. Zn has 4 Se (1 at 2.51, 2 at 2.53 and 1 at 2.54 Å) [ZnSe₄ tetrahedron, angles 101 to 117°]. Sn1, Sn2 and Sn3 have 4 Se at 2.52 to 2.65 Å [SnSe₄ tetrahedron, angles 96 to 117°]. Se1 and Se7 have 2 Sn at 2.59 to 2.65 Å (83 to 98° apart) and 3 Cs at 3.90 to 4.28 Å. Se2 and Se6 have 2 Sn at 2.59 to 2.64 Å (84 to 97° apart) and 2 Cs at 3.95 to 4.24 Å. Se3 has 1 Sn at 2.52 Å, 1 Zn at 2.54 Å (Sn–Se–Zn 99°) and 3 Cs (1 at 3.84, 1 at 4.06 and 1 at 4.38 Å). Se4 and Se8 have 1 Sn at 2.52 to 2.55 Å, 1 Zn at 2.53 Å (Sn–Se–Zn 98 to 103°) and 2 Cs at 3.79 to 4.24 Å. Se5 has 1 Zn at 2.51 Å, 1 Sn at 2.54 Å (Zn–Se–Sn 108°) and 1 Cs at 3.89 Å. The shortest Sn–Sn distance is 3.49 Å and Zn–Sn 3.82 Å.", "DFT ends in this structure both from the starting structure and from a learned potential's guess.", "Formation energy: −0.709 eV per atom, from bcc Cs (space group Im-3m), hcp Zn (space group P6_3/mmc), grey Sn (space group Fd-3m) and trigonal Se (space group P3_121).", "Magnetism: no moments survive from a start with parallel spins.", "Band gap (BEEF-vdW): 1.28 eV, direct, at Γ."]}, "run_times": {"this_calculation": ["The learned potential PET-MAD, first guess at the structure, which DFT may not use (56 atoms): 26 s on 4 vCPUs (AMD EPYC).", "VASP, BEEF-vdW single point, 2 runs (56 atoms, 4 k-points, spin-polarised, light settings): 15 to 25 min each on 32 vCPUs.", "The learned potential PET-OMat, finite-difference Hessian to precondition DFT's relaxation, 5 runs (56 atoms): 16 to 25 s each on 4 vCPUs, summing to 1.7 min.", "VASP, BEEF-vdW relaxation, 5 runs (56 atoms): from 29 min (2 k-points, 5 steps) to 83 min (4 k-points, 9 steps) on 32 vCPUs, summing to 5.1 h.", "VASP, BEEF-vdW single point with band energies (56 atoms, 6 k-points, bands at 87 k-points): 4.2 h on 32 vCPUs (Intel Xeon).", "Together these used 319 vCPU-hours."]}}